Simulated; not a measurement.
{"formula": "Pd3Pt4", "space_group": "Immm", "property": "relaxed structure and formation energy", "method": {"name": "r²SCAN", "program": "dft", "known_error": "On alloys and other crystals with few anions or none in our tests, it missed measured formation enthalpies by 0.05 eV per atom and volumes by 1.5% on average. Its competing phases and elements may have used any of our builds. Put on one zero, their energies agreed within 0.13 meV per atom in nine of ten, but about one magnetic run in fifty ended in another state."}, "notes": ["A learned potential took the relaxation's first steps, and DFT finished it. No distortion of lower symmetry was looked for, except any that an order of spins or orbitals brings, so the crystal may be unstable against one.", "The values with spin–orbit coupling rest on a further run, with no atom moved and the spins started along c. All the others leave it out.", "The hull is built from a list of measured and predicted phases of these elements, in the same method. Most of those were relaxed by a learned potential and then loosely by DFT, which in a few left the potential's cell as it was.", "In our tests the cohesive energies of 22 transition metals missed by 0.4 eV per atom on average, and a compound carries its elements' errors in proportion.", "The states at the Fermi level are averaged over about 0.1 eV.", "A label such as Pd1 counts that element's sites, in the structure's order.", "The formation energy is relative to fcc Pd (ferromagnetic in r²SCAN, unlike the real metal; the moments lower that metal by about 10 meV per Pd atom) and fcc Pt.", "Our list of phases has no other structure of this formula, so none was compared."], "caution": "Some of these results are doubtful; see the notes after them.", "values": {"formation_energy_eV_per_atom": -0.024, "energy_above_hull_meV_per_atom": 14, "cohesive_energy_eV_per_atom": 5.03, "band_gap_eV": 0.0, "states_at_fermi_level_per_eV_per_atom": 1.52, "unenhanced_sommerfeld_coefficient_mJ_per_K2_per_mol_of_atoms": 3.59, "density_g_per_cm3": 17.23, "volume_Å3_per_atom": 15.14, "magnetic_order": "ferromagnetic", "kind_of_order_is_decided_in_this_method": false, "net_moment_μB_per_formula_unit": 2.66, "formation_energy_with_spin_orbit_eV_per_atom": -0.029, "band_gap_with_spin_orbit_eV": 0.0, "dimensions_of_bonding": 3, "is_polar": false, "nearest_neighbours_Å": {"Pd–Pt": 2.76, "Pd–Pd": 2.77, "Pt–Pt": 2.77}, "neighbours": {"Pd1": "2 Pd at 2.77 Å and 10 Pt at 2.78 Å [cuboctahedron]", "Pd2": "6 Pt (1 at 2.76 and 5 at 2.78 Å) and 6 Pd (2 at 2.77 and 4 at 2.78 Å) [cuboctahedron]", "Pt1": "6 Pt (2 at 2.77 and 4 at 2.78 Å) and 6 Pd at 2.78 Å [cuboctahedron]", "Pt2": "5 Pd (1 at 2.76 and 4 at 2.78 Å) and 7 Pt (2 at 2.77, 4 at 2.78 and 1 at 2.79 Å) [cuboctahedron]"}, "lowest_mixture_of_other_formulas": [{"formula": "Pd3Pt5", "space_group": "R-3m", "share_of_atoms": 0.571, "formation_energy_eV_per_atom": -0.036, "structure_is_from": "Alexandria"}, {"formula": "PdPt", "space_group": "R-3m", "share_of_atoms": 0.429, "formation_energy_eV_per_atom": -0.04, "structure_is_from": "the Materials Project"}], "energy_above_that_mixture_meV_per_atom": 14}, "structure": {"cell": {"a": 2.77, "b": 3.942, "c": 19.417}, "sites": [["Pd", "2a", 0, 0, 0], ["Pd", "4i", 0, 0, 0.2859], ["Pt", "4i", 0, 0, 0.143], ["Pt", "4i", 0, 0, 0.428]], "relaxed_in": "r²SCAN", "before_relaxation": {"source": "a calculated one from the Alexandria database", "space_group": "Immm", "cell": {"a": 2.783, "b": 3.983, "c": 19.578}, "sites": [["Pd", "2a", 0, 0, 0], ["Pd", "4i", 0, 0, 0.286], ["Pt", "4i", 0, 0, 0.1429], ["Pt", "4i", 0, 0, 0.4281]]}}, "notes_on_the_results": {"notes": ["The relaxed crystal is itself among the listed phases, one from Alexandria.", "The magnetic order is undecided, since the lowest states are too close to rank with confidence. DFT often gives a metal weak moments that the real one lacks, so this one's may not be real.", "Its states at the Fermi level have no value with spin–orbit coupling, since the ground state and the further runs with it and without it don't all have the same net moment, which may or may not be the coupling's doing.", "The moments vanish in a run with spin–orbit coupling, so the magnetic order that is given may exist only without it."]}, "run_times": {"relaxation_and_ground_state": ["The learned potential PET-MAD, first guess at the structure, which DFT may not use (7 atoms): 20 s on 4 vCPUs (AMD EPYC).", "r²SCAN single point, 14 runs (7 atoms): from 17 s (96 k-points, spin-polarised) to 88 s (400 k-points, spin-polarised, light settings) on 4 vCPUs (Intel Xeon), summing to 10 min.", "r²SCAN single point, 25 runs (spin-polarised): from 15 s (7 atoms, 1,200 k-points) to 33 s (14 atoms, 196 k-points, light settings) on 16 vCPUs (Intel Xeon), summing to 9.4 min.", "r²SCAN relaxation, 4 runs (7 atoms): from 12 s (392 k-points, 5 steps) to 33 s (1,200 k-points, spin-polarised, 4 steps) on 16 vCPUs (Intel Xeon), summing to 89 s.", "r²SCAN single point with band energies (7 atoms, 1,200 k-points, bands at 392 k-points, spin-polarised): 67 s on 16 vCPUs (Intel Xeon).", "r²SCAN single point with density of states (7 atoms, 288 k-points, 2,304-point k-mesh for the density of states, spin-polarised): 21 s on 16 vCPUs (Intel Xeon).", "r²SCAN+SOC single point with density of states, 2 runs (7 atoms, 288 k-points, 2,304-point k-mesh for the density of states): 1.7 to 1.9 min each on 16 vCPUs (Intel Xeon).", "r²SCAN+SOC single point with density of states (7 atoms, 288 k-points, 2,304-point k-mesh for the density of states): 15 min on 16 vCPUs (Intel Xeon).", "Together these used 8.9 vCPU-hours."]}}